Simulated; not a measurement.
{"formula": "Nb6Co7", "space_group": "R-3m", "property": "phonon spectrum", "method": {"name": "harmonic phonons by finite displacements in r²SCAN", "program": "The DFT code for the forces and phonopy 4.13 for the interpolation, with our own scripts for the force constants and sums", "known_error": "In our tests on crystals that r²SCAN makes magnetic metals, the highest optical frequency at Γ, without any longitudinal shift, was typically 4% from the measured one and at worst 19% (12 crystals), but it gave a stable ferromagnet (hcp Co) a large imaginary mode in two programs."}, "notes": ["The force constants are from frozen waves at 8 distinct wavevectors, on a superlattice that is at least 19 Å across.", "The k-mesh stands for a supercell 39 Å across, and not the 48 or more that we aim at in a metal, to keep within our limits on one calculation's memory and time.", "The electrons are smeared by 0.15 eV, which weakens any anomaly that comes from the Fermi surface.", "The sums over the modes are given whether or not the crystal survives to each temperature, and leave out anharmonicity, thermal expansion, the electrons' part and the spins' part.", "The k-points can move a metal's low modes far: in our tests a denser mesh raised one by half in one metal, and made a large imaginary one real in another.", "An instability that the Fermi surface causes between the calculated wavevectors could be missed, as could a weak one to a uniform strain.", "The Debye temperature is that of a Debye spectrum with the same mean frequency, and can lie far from the usual one, which rests on the sound waves.", "The dispersion's lines are in the reciprocal axes of the conventional cell, and run from Γ up to the wave that doubles the primitive cell. A point with * is interpolated, which is least sure for the lowest branches, and can make a real mode imaginary.", "Wavevectors q are in the reciprocal axes of the conventional cell.", "The remaining notes are on the crystal's structure and ground state.", "r²SCAN puts the magnetic metals Cr, Fe and Co too low in energy beside many of their compounds, so one that has been made can seem unstable, most of all where that element is among its competing phases.", "r²SCAN can give a metal moments that are too large, or that the real one lacks, and can choose the wrong order."], "caution": "The crystal's structure or ground state is in some doubt; see the notes after the results.", "structure": {"cell": {"a": 4.857, "c": 26.464}, "sites": [["Nb", "6c", 0, 0, 0.1685], ["Nb", "6c", 0, 0, 0.3478], ["Nb", "6c", 0, 0, 0.451], ["Co", "3a", 0, 0, 0], ["Co", "18h", 0.1681, 0.8319, 0.925]], "relaxed_in": "r²SCAN", "starting_structure": "a calculated one from the Materials Project"}, "values": {"has_imaginary_modes": false, "highest_frequency_cm-1": 321, "optical_frequencies_at_gamma_cm-1": [84, 84, 102, 102, 125, 139, 145, 145, 149, 149, 152, 159, 159, 163, 166, 167, 167, 174, 174, 177, 186, 186, 189, 204, 218, 218, 238, 238, 240, 260, 262, 262, 265, 265, 313, 321], "frequencies_at_zone_boundary_cm-1": {"q = (0, 0, 3/2)": [49, 49, 49, 49, 107, 107, 115, 115, 117, 143, 143, 147, 154, 154, 159, 159, 160, 164, 166, 167, 167, 170, 170, 176, 203, 203, 205, 205, 230, 233, 238, 238, 260, 263, 263, 264, 264, 313, 321], "q = (1/2, 0, 1/2)": [83, 95, 95, 99, 122, 122, 130, 132, 138, 140, 142, 151, 151, 153, 157, 161, 163, 174, 183, 186, 189, 195, 209, 210, 215, 216, 221, 222, 226, 229, 230, 238, 238, 242, 244, 251, 267, 284, 296], "q = (0, 1/2, 1)": [84, 97, 100, 107, 119, 126, 127, 127, 131, 137, 142, 143, 152, 156, 158, 160, 167, 176, 183, 184, 193, 201, 203, 204, 214, 216, 220, 224, 226, 227, 230, 237, 240, 243, 244, 254, 266, 284, 295]}, "dispersion_cm-1": {"(ζ, 0, 0)": {"ζ = 0": [0, 0, 0, 84, 84, 102, 102, 125, 139, 145, 145, 149, 149, 152, 159, 159, 163, 166, 167, 167, 174, 174, 177, 186, 186, 189, 204, 218, 218, 237, 237, 240, 260, 262, 262, 265, 265, 313, 321], "ζ = 3/4": [62, 68, 82, 93, 112, 116, 124, 133, 143, 145, 145, 148, 152, 153, 154, 158, 161, 167, 169, 170, 178, 178, 183, 184, 196, 201, 214, 216, 224, 234, 237, 239, 253, 256, 259, 262, 264, 302, 310], "ζ = 3/2": [84, 97, 100, 107, 119, 126, 127, 127, 131, 137, 142, 143, 152, 156, 158, 160, 167, 176, 183, 184, 193, 201, 203, 204, 214, 216, 220, 224, 226, 227, 230, 237, 240, 243, 244, 254, 266, 284, 295]}, "(ζ, ζ, 0)": {"ζ = 0": [0, 0, 0, 84, 84, 102, 102, 125, 139, 145, 145, 149, 149, 152, 159, 159, 163, 166, 167, 167, 174, 174, 177, 186, 186, 189, 204, 218, 218, 237, 237, 240, 260, 262, 262, 265, 265, 313, 321], "ζ = 1/3*": [91, 99, 104, 123, 127, 127, 128, 128, 134, 135, 140, 147, 148, 161, 162, 170, 175, 177, 182, 182, 186, 193, 206, 209, 210, 216, 217, 218, 220, 233, 237, 238, 241, 246, 255, 261, 273, 273, 288], "ζ = 1/2": [84, 97, 100, 107, 119, 126, 127, 127, 131, 137, 142, 143, 152, 156, 158, 160, 167, 176, 183, 184, 193, 201, 203, 204, 214, 216, 220, 224, 226, 227, 230, 237, 240, 243, 244, 254, 266, 284, 295]}, "(0, 0, ζ)": {"ζ = 0": [0, 0, 0, 84, 84, 102, 102, 125, 139, 145, 145, 149, 149, 152, 159, 159, 163, 166, 167, 167, 174, 174, 177, 186, 186, 189, 204, 218, 218, 237, 237, 240, 260, 262, 262, 265, 265, 313, 321], "ζ = 3/4*": [25, 25, 55, 71, 71, 110, 110, 121, 142, 144, 144, 150, 151, 151, 159, 159, 159, 163, 166, 167, 167, 172, 172, 181, 193, 193, 214, 214, 220, 236, 238, 238, 261, 262, 262, 264, 264, 313, 321], "ζ = 3/2": [49, 49, 49, 49, 107, 107, 115, 115, 117, 143, 143, 147, 154, 154, 159, 159, 160, 164, 166, 167, 167, 170, 170, 176, 203, 203, 205, 205, 230, 233, 238, 238, 260, 263, 263, 264, 264, 313, 321]}}, "density_of_states": {"bin_width_cm-1": 20, "percent_of_modes": [0, 0, 1, 2, 5, 5, 11, 15, 13, 8, 11, 11, 9, 5, 3, 2, 0]}, "mean_frequency_cm-1": 183, "mean_frequency_by_element_cm-1": {"Nb": 156, "Co": 206}, "debye_temperature_of_the_mean_frequency_K": 350, "widest_gap_cm-1": 0, "zero_point_energy_meV_per_atom": 34.0, "vibrational_free_energy_meV_per_atom": {"50 K": 34, "100 K": 31, "200 K": 15, "298 K": -11, "600 K": -136, "1000 K": -360}, "vibrational_entropy_J_per_K_mol_atoms": {"50 K": 1.9, "100 K": 8.7, "200 K": 21.4, "298 K": 30.4, "600 K": 47.2, "1000 K": 59.8}, "isochoric_heat_capacity_J_per_K_mol_atoms": {"50 K": 5.2, "100 K": 14.6, "200 K": 21.4, "298 K": 23.3, "600 K": 24.5, "1000 K": 24.8}, "isochoric_specific_heat_at_298_K_J_per_g_K": 0.312, "mean_on_site_force_constant_N_per_m": {"Nb": 146, "Co": 157}, "rms_displacement_along_one_axis_at_298_K_Å": {"Nb": 0.071, "Co": 0.067}, "rms_displacement_along_one_axis_at_0_K_Å": {"Nb": 0.036, "Co": 0.039}, "rms_displacement_by_axis_at_298_K_Å": {"Nb": {"c": 0.07, "perpendicular to c": 0.071}, "Co": {"c": 0.07, "perpendicular to c": 0.066}}}, "ground_state": {"method": "r²SCAN", "program": "dft", "energy_above_hull_meV_per_atom": 37, "magnetic_order": "antiferromagnetic", "kind_of_order_is_decided_in_this_method": false}, "notes_on_the_results": {"notes": ["The zone's boundary is listed only where a wave doubles the cell. The softest mode there has 56% of its kinetic energy on Nb and 44% on Co, and moves the atoms mostly perpendicular to c. Nb moves furthest.", "The spectrum has no gap wider than 6 cm⁻¹.", "The forces are those of its calculated antiferromagnetic order at 0 K.", "The remaining notes are on the crystal's structure and ground state.", "The magnetic order is undecided, since the lowest states are too close to rank with confidence."]}, "run_times": {"this_property": ["r²SCAN single point, 32 runs (spin-polarised): from 21 s (26 atoms, 128 k-points) to 5.2 min (52 atoms, 64 k-points) on 16 vCPUs, summing to 99 min.", "r²SCAN single point, 59 runs (spin-polarised): from 2.1 min (52 atoms, 64 k-points) to 18 min (104 atoms, 32 k-points) on 16 vCPUs, summing to 6.9 h.", "phonopy, phonon spectrum and thermal properties from given force constants (13 atoms): 4 s on 4 vCPUs (Intel Xeon).", "phonopy, phonon density of states from given force constants (13 atoms): 3 s on 4 vCPUs (Intel Xeon).", "phonopy, phonon dispersion from given force constants (13 atoms): 2 s on 4 vCPUs (Intel Xeon).", "Together these used 136 vCPU-hours."]}}